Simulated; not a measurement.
{"fragment": "Ni(iPr-amd)2", "formula": "NiC16H34N4", "covered_by": "Ni*, 12 in the cell, or 7.8 a nm²", "abbreviations": {"iPr-amd": "N,N'-diisopropylacetamidinate, C8H17N2"}, "face": "NiSi(111)", "about": "Part of a network of reactions for the thermal atomic layer deposition of NiSi on itself. The slab was cut from the crystal at rev-vdW-DF2's lattice (a = 5.156, b = 3.364, c = 5.600 Å), and is 8.2 Å thick, with its lowest 57% of atoms held and Ni and Si outermost. In rev-vdW-DF2 it had the lowest surface energy, by only 1 to 3%, of 39 endings of 9 low-index faces that aren't polar, each in its smallest cell, at chemical potentials midway between those of the film's equilibria with its two neighbouring solids. In rev-vdW-DF2's tests of this slab with Cl, CO and an adatom, a finer k-mesh than the energies' moved an energy of adsorption by up to 0.01 eV (0.8%), a wider cell (where the site was the same) by 0.009 eV (0.7%), and more held layers by 0.03 eV (2.3%), where the percentages are of those energies' mean size.", "method": "Plane-wave PAW DFT in our DFT code. rev-vdW-DF2 made the structures and vibrations, from starts that learned potentials proposed, and r²SCAN+rVV10, optB88-vdW and RPBE are single points on those structures. optB88-vdW is close kin to rev-vdW-DF2, so their agreement shows little. RPBE has no dispersion, so it binds large fragments too weakly, to the slab and to each other. A star marks what is adsorbed. Energies are electronic, with no zero-point energy unless they say so. PET-MAD ran with D3 dispersion. The slab is Ni56Si64, with its lowest 68 atoms held, in a cell of 1.54 nm² by 27.5 Å, with a dipole correction. Its k-mesh is 2×2 shifted for structures and 3×3 shifted for energies, which are extrapolated from a Gaussian smearing of 0.2 eV. Each energy had a search for lower electronic states. rev-vdW-DF2's also tested for a magnet, and the other methods have spin only where it found one. But r²SCAN+rVV10, which favours magnets, was tried with spin on this layer in any case. In a bond or a structure the slab's atoms are marked (s) and the layer's (l), and z is from the slab's highest atom under the layer alone. Atoms count as bonded within 1.22 times the sum of their covalent radii plus 0.1 Å, and hollows of different stacking aren't told apart. Wavenumbers are with the slab held still, so by the reduced mass the stretch of a bond to one of its atoms is too low, by up to about half where that atom is much the lighter. The layer is held still too, so the stretch of a heavy atom's bond to one of its light atoms can be several times too low. The layer serves as the surface. Its atoms stay near their places in the lowest arrangement found in which all touch the slab, and none of the slab's moves by over about 1.8 Å. Each energy is taken against that layer alone. Whatever the equation names is added to the whole layer. Whether such a layer would form, or last at a process's temperature, isn't tested here.", "the_layer_alone_in_rev-vdW-DF2": {"copies_by_their_bonds": {"Ni to 4 Ni and 4 Si": 4, "Ni to 1 Ni and 4 Si": 4, "Ni to 2 Ni and 3 Si": 4}, "contacts_of_bonding_length_between_copies": {"Ni–Ni": 12}, "it_rebuilds_the_face": "It moves atoms of the slab by up to about 1.1 Å."}, "known_errors": ["Against 9 binding energies of H, O and small molecules on Ru, Rh and Ir, derived from measurements, the mean absolute error was 0.33 eV (29% of the mean size) in rev-vdW-DF2, 0.49 (43%) in r²SCAN+rVV10, 0.33 (29%) in optB88-vdW and 0.29 (25%) in RPBE. In rev-vdW-DF2, all of them were too strong. RPBE's error is mostly that of NH₃ and two alkanes, which it binds too weakly or not at all. In rev-vdW-DF2, 7 differences between them of over 0.2 eV (0.61 on average) were 25% off, and 100% had the right sign. So rev-vdW-DF2 missed our pass mark (0.2 eV and 25%, with differences under 50% off and 85% right in sign). Trends between faces are barely tested. No measured case had a halogen, a precursor or a large ligand, or was on Mo or a compound.", "In all 26 whole reactions that were checked against tabulated enthalpies (of metal halides, carbonyls and RuO₄), all four methods put the way from the gaseous precursor to the film too far uphill, by a mean 1.6 to 1.9 eV a molecule (47% to 57% of the mean size). Their spread doesn't show this error, and how it's shared among the steps is unknown.", "That check is of clean faces. Among spectators only two values were checked, water's binding among O on Ru and CO's barrier to burning among O on Rh (with 0.44 of a layer, against the measured 0.5), and the mean absolute error was 0.18 eV (20% of the mean size) in rev-vdW-DF2, 0.33 (37%) in r²SCAN+rVV10, 0.18 (21%) in optB88-vdW and 0.27 (30%) in RPBE. These are too few for a pass.", "A lower arrangement may exist. A fragment that is no step's reactant has seldom had such a start.", "Of 161 random states and tops on covered faces, a search twice as long from another seed found one lower by over 0.1 eV for 29 (18%), by 1.12 eV at most, and only a higher one for 25. It found one for 1 of the 2 that had none.", "In 14 random cases with no spin in the narrower cells, VASP's r²SCAN+rVV10 gave the saddles' heights over their two ends within 0.008 eV of this program's on average (1.0% of their mean size), and 0.04 eV at worst."], "search": "The learned potential PET-MAD relaxed 112 starts, and then 96 changes to the lowest. The starts brought the free molecule down onto the layer, and as that could bond its centre to the surface, 72 more were docked. Another learned potential relaxed the lowest again, with more starts. DFT relaxed 5 of the proposed structures. The given state is from one that was taken from the path of a step.", "reaction": "Ni(iPr-amd)2(g) → Ni(iPr-amd)2*", "its_energy_eV": {"covered": {"rev-vdW-DF2": -4.28, "r²SCAN+rVV10": -4.55, "optB88-vdW": -4.55, "RPBE": -0.52, "range": "4.03 eV, 116% of their mean size (0.27 eV without RPBE)", "signs": "agree"}, "clean": {"rev-vdW-DF2": -3.56, "r²SCAN+rVV10": -3.88, "optB88-vdW": -3.8, "RPBE": -0.1}}, "rise_from_the_clean_face_eV": {"rev-vdW-DF2": -0.72, "r²SCAN+rVV10": -0.67, "optB88-vdW": -0.75, "RPBE": -0.42, "range": "0.33 eV, 52% of their mean size (0.08 eV without RPBE)", "signs": "agree"}, "in_rev-vdW-DF2": {"bonded": "Ni to 1 Ni and 2 Si; N to 1 Ni (×2); N to 1 Si; H to 1 Ni", "bonded_on_the_clean_face": "Ni to 2 Ni and 3 Si; N to 1 Si (×2)", "bonds_to_the_slab_Å": {"Ni1–Si(s)": [2.27, 2.29], "Ni1–Ni(l)": [2.41], "N7–Ni(l)": [1.96], "N18–Ni(l)": [1.96], "N45–Si(s)": [1.85], "H55–Ni(l)": [1.82]}, "own_bonds_Å": {"C2–C6": 1.52, "Ni1–N7": 2.04, "C6–N7": 1.38, "N7–C8": 1.51, "C8–C10": 1.53, "C8–C14": 1.54, "C6–N18": 1.32, "N18–C19": 1.48, "C19–C21": 1.53, "C19–C25": 1.53, "C29–C33": 1.51, "Ni1–N34": 1.97, "C33–N34": 1.32, "N34–C35": 1.48, "C35–C37": 1.52, "C35–C41": 1.54, "C33–N45": 1.38, "N45–C46": 1.47, "C46–C48": 1.53, "C46–C52": 1.52}, "bader_charge_e": -1.01, "bader_charges_e": {"Ni1": 0.17, "C2": 0.02, "C6": 0.95, "N7": -1.05, "C8": 0.3, "C10": 0.01, "C14": 0.01, "N18": -1.08, "C19": 0.35, "C21": 0.01, "C25": 0.01, "C29": 0.0, "C33": 0.98, "N34": -1.1, "C35": 0.33, "C37": 0.02, "C41": 0.02, "N45": -1.36, "C46": 0.36, "C48": 0.02, "C52": -0.05}, "work_function_eV": {"the_layer_alone": 4.9, "with_it": 3.34}, "structure_Å": "Ni1 0.00 0.00 1.52; C2 -2.09 1.20 4.41; H3 -1.10 1.54 4.72; H4 -2.83 1.92 4.78; H5 -2.28 0.24 4.92; C6 -2.15 1.01 2.91; N7 -1.15 1.57 2.14; C8 -0.52 2.87 2.58; H9 -0.01 3.20 1.66; C10 -1.56 3.93 2.93; H11 -2.38 3.94 2.20; H12 -1.08 4.93 2.91; H13 -1.98 3.80 3.94; C14 0.59 2.78 3.64; H15 0.22 2.90 4.67; H16 1.30 3.60 3.47; H17 1.13 1.83 3.56; N18 -3.09 0.25 2.36; C19 -4.26 -0.08 3.19; H20 -4.13 0.38 4.18; C21 -5.50 0.60 2.60; H22 -6.30 0.57 3.34; H23 -5.84 0.10 1.68; H24 -5.29 1.65 2.34; C25 -4.48 -1.57 3.43; H26 -4.58 -2.12 2.48; H27 -3.65 -2.01 4.00; H28 -5.41 -1.72 4.00; C29 3.18 -2.34 3.04; H30 4.20 -1.97 2.86; H31 3.03 -3.21 2.38; H32 3.12 -2.70 4.08; C33 2.17 -1.28 2.68; N34 0.90 -1.49 2.45; C35 0.25 -2.81 2.60; H36 0.41 -3.36 1.62; C37 -1.24 -2.59 2.78; H38 -1.78 -3.55 2.75; H39 -1.42 -2.10 3.75; H40 -1.67 -1.95 1.99; C41 0.72 -3.72 3.74; H42 -0.05 -4.48 3.90; H43 0.84 -3.15 4.67; H44 1.65 -4.26 3.53; N45 2.65 -0.01 2.43; C46 3.77 0.48 3.26; H47 4.67 -0.11 3.02; C48 3.46 0.35 4.76; H49 2.61 0.99 5.03; H50 3.22 -0.68 5.05; H51 4.34 0.66 5.34; C52 4.09 1.94 2.94; H53 4.83 2.34 3.65; H54 3.20 2.58 3.02; H55 4.61 2.03 1.95; Si(s) 2.05 0.77 0.87; Si(s) -0.81 -0.54 -0.53; Ni(l) -1.25 1.56 0.18; Ni(l) -2.92 -0.41 0.52; Ni(l) 3.37 2.67 0.79"}, "notes": ["Ni(iPr-amd)2* is bound differently on the clean face (Ni to 2 Ni and 3 Si; N to 1 Si (×2)), so the two faces' values are of unlike states."], "doubts": ["Some of these results are doubtful; see the notes after them."], "notes_on_the_results": {"doubts": ["Ni(iPr-amd)2* moves an atom of the slab or the layer by 1.09 Å, so it doesn't simply lie on the face as that was cut."]}, "run_times": ["a search for a fragment's layers with the learned potential PET-MAD (157 atoms): 8,563 s on 16 vCPUs (AMD EPYC).", "anneals by molecular dynamics, and relaxations with a learned potential, and not DFT (132 atoms): 110 s on one shared H100.", "relaxations with a learned potential, and not DFT, 2 runs (132 to 187 atoms): 2 to 93 s each on one shared H100.", "rev-vdW-DF2 relaxation of a slab in our DFT code, 10 runs (132 to 187 atoms): 207 to 2,178 s each on 16 vCPUs (AMD EPYC, Intel Xeon).", "rev-vdW-DF2 single point on a slab in our DFT code, with a search for lower electronic states, 4 runs (132 to 187 atoms): 91 to 1,531 s each on 16 vCPUs (Intel Xeon).", "a search for a fragment's poses with the learned potential PET-MAD (187 atoms): 7,175 s on 16 vCPUs (Intel Xeon).", "r²SCAN+rVV10 single point on a slab in our DFT code, with a search for lower electronic states, 2 runs (132 to 187 atoms): 255 to 753 s each on 16 vCPUs (AMD EPYC, Intel Xeon).", "optB88-vdW single point on a slab in our DFT code, with a search for lower electronic states, 2 runs (132 to 187 atoms): 203 to 271 s each on 16 vCPUs (Intel Xeon).", "RPBE single point on a slab in our DFT code, with a search for lower electronic states, 2 runs (132 to 187 atoms): 84 to 153 s each on 16 vCPUs (AMD EPYC, Intel Xeon).", "r²SCAN+rVV10 single point on a slab in our DFT code, with a search for lower electronic states, 2 runs (132 to 187 atoms): 396 to 1,046 s each on 32 vCPUs (AMD EPYC, Intel Xeon).", "rev-vdW-DF2 force constants of an adsorbate by finite differences in our DFT code, 10 runs (187 atoms): 1,211 to 3,768 s each on 16 vCPUs (Intel Xeon)."]}